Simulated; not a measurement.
{"formula": "CeU2Se6", "space_group": "C2/m", "property": "band gap", "method": {"name": "HSE06, without phonons or spin–orbit coupling", "program": "dft", "known_error": "In our tests HSE06 left no gap in two magnets that are measured to have one of about 1 eV or more."}, "notes": ["The calculation keeps the crystal's symmetry, so it could miss a gap that needs orbitals or charges to order, or atoms to pair.", "The remaining notes are on the crystal's structure and ground state.", "r²SCAN leaves the 4f electron of trivalent Ce at the Fermi level, which can make an insulator a metal. A partly filled 4f shell has several states in r²SCAN, and a calculation can end in one that is up to 0.1 eV per atom above the lowest.", "A partly filled 5f shell has several states in r²SCAN, and a calculation can end in one that is up to 0.1 eV per atom above the lowest, with another gap and another ranking of the magnetic orders.", "The ground state's moments on uranium are the spins alone, without the orbital moments that spin–orbit coupling brings. The real moments on uranium, and their order, may be quite different, or they may vanish.", "r²SCAN puts the filled 5f levels of uranium too high and the empty ones too low, which can close a gap.", "r²SCAN+rVV10 can give a metal moments that are too large, or that the real one lacks, and can choose the wrong order."], "values": {"band_gap_eV": 0.0}, "structure": {"cell": {"a": 17.078, "b": 4.231, "c": 7.787, "beta": 95.02}, "sites": [["Ce", "2a", 0, 0, 0], ["U", "4i", 0.3328, 0, 0.6685], ["Se", "4i", 0.1708, 0, 0.0962], ["Se", "4i", 0.1684, 0, 0.5763], ["Se", "4i", 0.4934, 0, 0.7423]], "relaxed_in": "r²SCAN+rVV10", "starting_structure": "a calculated one from the Alexandria database"}, "ground_state": {"method": "r²SCAN+rVV10", "program": "dft", "energy_above_hull_meV_per_atom": 99, "band_gap_eV": 0.0, "band_gap_with_spin_orbit_eV": 0.0, "magnetic_order": "antiferromagnetic"}, "notes_on_the_results": {"notes": ["The remaining notes are on the crystal's structure and ground state.", "One compound that might be among its lowest competing phases, Ce₂U₂Se₉ (structure by analogy, space group Pmma, with 26 atoms in its primitive cell), went uncalculated, so the energy above the hull may be too low."]}, "run_times": {"this_property": ["HSE06 single point with band energies, 2 runs (18 atoms, 24 k-points, bands at 2 k-points, spin-polarised): 61 min to 1.7 h each on 32 vCPUs (Intel Xeon).", "PBEsol+U single point, with its SCF unconverged (18 atoms, 5 k-points, spin-polarised): 1.8 min on 4 vCPUs (Intel Xeon).", "PBEsol+U single point, 2 runs (18 atoms, 5 k-points, spin-polarised): 62 s to 5.7 min each on 4 vCPUs (Intel Xeon).", "PBEsol+U search for the lowest filling of the orbitals (18 atoms, 5 k-points, spin-polarised, light settings): 9.8 min on 4 vCPUs (Intel Xeon).", "Together these used 89 vCPU-hours."]}}